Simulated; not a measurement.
{"formula": "K3Mn2Br8", "space_group": "R-3m", "property": "electric field gradients and quadrupole couplings", "method": {"name": "r²SCAN+U+rVV10 (U = 1.7 eV on Mn)", "program": "dft", "known_error": "In our tests on 74 crystals, none a known magnet or with a U, 83 quadrupole couplings lay typically 10% from the measured ones, but small ones can be far off, and in four salts with nearly degenerate d orbitals Fe's Mössbauer splittings were mostly 1.6 to 3 times too large."}, "notes": ["The gradients are for atoms at rest. Vzz is the tensor's principal value of largest size. A coupling is the size of eQVzz/h, for the isotope's tabulated quadrupole moment Q (Stone, IAEA, INDC(NDS)-0833, 2021). A site's number counts its element's sites in the structure's order.", "The gradients are those of the magnetic state, whose order, uneven filling of the orbitals or slight distortion can give a site a gradient or an asymmetry that the structure's symmetry forbids. Where it makes a site's atoms differ, the largest is given. An NQR line leaves out the hyperfine field of that order, which would split it.", "The remaining notes are on the crystal's structure and ground state.", "r²SCAN+U+rVV10 can choose the wrong magnetic order, or give one to a crystal that really has none."], "caution": "Some of these results are doubtful; see the notes after them.", "values": {"sites": {"K1": {"Vzz_1e21_V_per_m2": -1.4, "asymmetry": 0.0, "isotope": "39K", "quadrupole_coupling_size_MHz": 2.04, "highest_NQR_line_MHz": 1.02}, "K2": {"Vzz_1e21_V_per_m2": -1.31, "asymmetry": 0.0, "isotope": "39K", "quadrupole_coupling_size_MHz": 1.9, "highest_NQR_line_MHz": 0.952}, "Mn": {"Vzz_1e21_V_per_m2": -2.54, "asymmetry": 0.0, "isotope": "55Mn", "quadrupole_coupling_size_MHz": 20.2, "highest_NQR_line_MHz": 6.07}, "Br1": {"Vzz_1e21_V_per_m2": 13.3, "asymmetry": 0.0, "Vzz_axis": "along c (towards a neighbouring Mn)", "isotope": "79Br", "quadrupole_coupling_size_MHz": 99.3, "highest_NQR_line_MHz": 49.6}, "Br2": {"Vzz_1e21_V_per_m2": 19.7, "asymmetry": 0.16, "Vzz_axis": "towards a neighbouring Mn", "isotope": "79Br", "quadrupole_coupling_size_MHz": 147, "highest_NQR_line_MHz": 73.7}}}, "structure": {"cell": {"a": 7.358, "c": 27.759}, "sites": [["K", "3a", 0, 0, 0], ["K", "6c", 0, 0, 0.2021], ["Mn", "6c", 0, 0, 0.4024], ["Br", "6c", 0, 0, 0.3145], ["Br", "18h", 0.157, 0.843, 0.1038]], "relaxed_in": "r²SCAN+U+rVV10 (U = 1.7 eV on Mn)", "starting_structure": "a calculated one from the Alexandria database"}, "ground_state": {"method": "r²SCAN+U+rVV10", "program": "dft", "energy_above_hull_meV_per_atom": 106, "magnetic_order": "ferromagnetic", "kind_of_order_is_decided_in_this_method": false}, "notes_on_the_results": {"notes": ["By Löwdin's projections, Br1's p orbital along the axis of Vzz holds 1.81 electrons, and the two across it 1.93 each on average; Br2's p orbital along the axis of Vzz holds 1.74 electrons, and the two across it 1.92 each on average. These counts move charge from anions to cations, so they compare only between sites with like neighbours, and to about 0.03 electron. In our tests an imbalance of under 0.2 electron followed the gradient poorly.", "At K1, K2 and Mn, a coarser mesh of k-points may change the gradient by up to a quarter, or by 0.04 × 10²¹ V/m² where it is small.", "The remaining notes are on the crystal's structure and ground state.", "The magnetic order is undecided, since the lowest states are too close to rank with confidence.", "The Mn ions lie on a symmetry axis and, by a rough count from the net moment, may have their d level partly filled. Uniform strains that split it led to no clearly lower state, but no run started from a Jahn–Teller distortion that alternates from ion to ion. So r²SCAN+U+rVV10 could have missed a gap that needs such a distortion, or an order of the orbitals or charges.", "The electrons with a U may settle in several states, and this is the lowest that a search found in this cell.", "The crystal comes out as a metal with its U, which suits insulators: a U favours moments, and an order of charges or orbitals that would open a gap can be missed."]}, "run_times": {"this_property": ["r²SCAN+U+rVV10 single point with electric field gradients, 2 runs (13 atoms, spin-polarised): 57 s (245 k-points) and 85 s (500 k-points) on 16 vCPUs (Intel Xeon).", "r²SCAN+U+rVV10 single point (13 atoms, 245 k-points, spin-polarised): 49 s on 16 vCPUs (Intel Xeon).", "Together these used 51 vCPU-minutes."]}}